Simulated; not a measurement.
{"formula": "CaAlSiO4(OH)", "space_group": "P2_12_12_1", "property": "relaxed structure and formation energy", "method": {"name": "r²SCAN", "program": "dft", "known_error": "On oxides and halides in our tests, it missed measured formation enthalpies by 0.07 eV per atom and volumes by 1% on average. Its competing phases and elements may have used any of our builds. Put on one zero, their energies agreed within 0.13 meV per atom in nine of ten, but about one magnetic run in fifty ended in another state."}, "notes": ["A learned potential took the relaxation's first steps, and DFT finished it. No distortion of lower symmetry was looked for, except any that an order of spins or orbitals brings, so the crystal may be unstable against one.", "The hull is built from a list of measured and predicted phases of these elements, in the same method. Most of those were relaxed by a learned potential and then loosely by DFT, which in a few left the potential's cell as it was.", "A label such as O1 counts that element's sites, in the structure's order.", "Our list of phases has no other structure of this formula, so none was compared.", "The gap in r²SCAN is typically 20 to 30% too narrow, by our tests."], "values": {"formation_energy_eV_per_atom": -2.943, "energy_above_hull_meV_per_atom": 0, "cohesive_energy_eV_per_atom": 5.93, "band_gap_eV": 6.31, "gap_is_direct": false, "least_direct_gap_eV": 6.35, "density_g_per_cm3": 3.43, "volume_Å3_per_atom": 9.49, "magnetic_order": "none", "dimensions_of_bonding": 3, "is_polar": false, "nearest_neighbours_Å": {"H–O": 1.02, "Si–O": 1.62, "Al–O": 1.84, "Ca–O": 2.32}, "neighbours": {"Ca": "8 O at 2.32 to 2.51 Å", "Al": "6 O at 1.84 to 2.04 Å [AlO₆ octahedron, uneven bonds, angles 83 to 102°]", "H": "1 O at 1.02 Å, facing 1 O at 1.52 Å (O–H···O 173°)", "Si": "4 O (1 at 1.62, 2 at 1.64 and 1 at 1.69 Å) [SiO₄ tetrahedron, angles 102 to 115°]", "O1": "1 H at 1.02 Å, 2 Al at 1.84 and 1.85 Å (Al–O–Al 101°) and 1 Ca at 2.33 Å", "O2": "1 Si at 1.69 Å, 2 Al at 1.94 and 2.04 Å and 1 Ca at 2.49 Å", "O3": "1 H at 1.52 Å (bonded to another atom), 1 Si at 1.62 Å and 2 Ca at 2.32 and 2.46 Å", "O4 and O5": "1 Si at 1.64 Å, 1 Al at 1.91 to 1.93 Å (Si–O–Al 123 to 124°) and 2 Ca at 2.42 to 2.51 Å"}, "shortest_distances_of_other_pairs_Å": {"Al–Al": 2.85, "Ca–Si": 3.03, "Al–Si": 3.14, "Ca–Al": 3.27, "Si–Si": 3.67, "Ca–Ca": 3.83}, "lowest_mixture_of_other_formulas": [{"formula": "Ca3Al2Si3O12", "space_group": "Ia-3d", "share_of_atoms": 0.741, "formation_energy_eV_per_atom": -3.313, "structure_is_from": "the Materials Project"}, {"formula": "Al(OH)3", "space_group": "P2_12_12_1", "share_of_atoms": 0.259, "formation_energy_eV_per_atom": -1.881, "structure_is_from": "the Materials Project"}], "energy_above_that_mixture_meV_per_atom": -1}, "measured": ["Measured at an unlisted temperature: a = 5.683 Å, b = 7.055 Å and c = 8.542 Å (American Mineralogist 61, 831, 1976; COD 9000514). The relaxed volume is 0.3% smaller. In the measured cell, the relaxed fractional coordinates put every atom but H within 0.02 Å of its measured place, and every H within 0.12 Å. A measured place of H is often rough, above all where it was found with X-rays, which hardly see H and put it too near the atom that it is bonded to.", "Measured: density 3.42 g/cm³ (vuagnatite, calculated from unit cell, X-ray density).", "Measured: density 3.42 g/cm³ (vuagnatite, calculated from X-ray cell).", "Measured: volume 9.51 Å³/atom (diffraction)."], "structure": {"cell": {"a": 5.68, "b": 7.048, "c": 8.529}, "sites": [["Ca", "4a", 0.0297, 0.1376, 0.3361], ["Al", "4a", 0.243, 0.2612, 0.9951], ["H", "4a", 0.0189, 0.9777, 0.0081], ["Si", "4a", 0.0124, 0.6192, 0.8099], ["O", "4a", 0.0046, 0.1039, 0.0652], ["O", "4a", 0.0101, 0.9286, 0.5715], ["O", "4a", 0.0726, 0.7878, 0.9316], ["O", "4a", 0.2322, 0.1475, 0.79], ["O", "4a", 0.2417, 0.6122, 0.6924]], "relaxed_in": "r²SCAN", "before_relaxation": {"source": "a measured one from the Crystallography Open Database", "space_group": "P2_12_12_1", "cell": {"a": 5.683, "b": 7.055, "c": 8.542}, "sites": [["Ca", "4a", 0.0282, 0.1373, 0.3354], ["Al", "4a", 0.2429, 0.261, 0.9951], ["H", "4a", 0.032, 0.986, 0.016], ["Si", "4a", 0.012, 0.6198, 0.8095], ["O", "4a", 0.0043, 0.1045, 0.0644], ["O", "4a", 0.0091, 0.9293, 0.5713], ["O", "4a", 0.0699, 0.7885, 0.9314], ["O", "4a", 0.2323, 0.1468, 0.7894], ["O", "4a", 0.2417, 0.6133, 0.6934]]}}, "notes_on_the_results": {"notes": ["Through its 8 O, Ca shares edges with 2 Ca, 4 Al and 2 Si, and corners with 2 Ca and 3 Si. Through its 6 O, Al shares edges with 4 Ca and 2 Al, and corners with 4 Si. Through its 4 O, Si shares edges with 2 Ca, and corners with 3 Ca and 4 Al.", "The formation energy is relative to fcc Ca, fcc Al, H₂ molecules, diamond Si and O₂ molecules.", "The Al(OH)₃ in the mixture lies 4 meV per atom below a measured form, which is in space group P2_1/c (COD 1200016).", "The relaxed crystal is itself among the listed phases, one from the Materials Project, and the Materials Project or the COD lists a sample in its space group.", "No moments survive from a start with parallel spins.", "The band gap is indirect, from a point near k = (0.22, 0, 0) to Γ. At their nearest, the two edges' k-points lie 0.25 Å⁻¹ apart. The least direct gap lies at Γ. Here k is in the reciprocal axes of the conventional cell."]}, "run_times": {"relaxation_and_ground_state": ["The learned potential PET-MAD, first guess at the structure, which DFT may not use (36 atoms): 14 s on 4 vCPUs (Intel Xeon).", "r²SCAN single point (36 atoms, 24 k-points, spin-polarised): 34 s on 4 vCPUs (AMD EPYC).", "r²SCAN single point (36 atoms, 120 k-points): 12 s on 16 vCPUs (AMD EPYC).", "r²SCAN relaxation (36 atoms, 24 k-points, 6 steps): 16 s on 16 vCPUs (AMD EPYC).", "r²SCAN single point with band energies (36 atoms, 24 k-points, bands at 53 k-points): 26 s on 16 vCPUs (AMD EPYC).", "r²SCAN single point with band energies (36 atoms, 24 k-points, bands at 12 k-points): 29 s on 4 vCPUs (AMD EPYC).", "Together these used 20 vCPU-minutes."]}}